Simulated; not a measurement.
{"formula": "La3GaTe2", "space_group": "Fddd", "property": "relaxed structure and formation energy", "method": {"name": "r²SCAN+rVV10", "program": "dft"}, "notes": ["A learned potential took the relaxation's first steps, and DFT finished it. No distortion of lower symmetry was looked for, except any that an order of spins or orbitals brings, so the crystal may be unstable against one.", "The values with spin–orbit coupling rest on a further run, with no atom moved. All the others leave it out.", "The hull is built from a list of measured and predicted phases of these elements, in the same method. Most of those were relaxed by a learned potential and then loosely by DFT, which in a few left the potential's cell as it was.", "The states at the Fermi level are averaged over about 0.1 eV.", "A label such as La1 counts that element's sites, in the structure's order.", "The formation energy is relative to double hcp La, α-Ga and trigonal Te.", "Our list of phases has no other structure of this formula, so none was compared."], "values": {"formation_energy_eV_per_atom": -1.451, "energy_above_hull_meV_per_atom": 33, "cohesive_energy_eV_per_atom": 4.91, "band_gap_eV": 0.0, "states_at_fermi_level_per_eV_per_atom": 0.35, "unenhanced_sommerfeld_coefficient_mJ_per_K2_per_mol_of_atoms": 0.82, "density_g_per_cm3": 6.19, "volume_Å3_per_atom": 33.17, "magnetic_order": "none", "formation_energy_with_spin_orbit_eV_per_atom": -1.449, "band_gap_with_spin_orbit_eV": 0.0, "states_at_fermi_level_with_spin_orbit_per_eV_per_atom": 0.29, "dimensions_of_bonding": 3, "is_polar": false, "nearest_neighbours_Å": {"La–Ga": 3.09, "La–Te": 3.22}, "neighbours": {"La1": "2 Ga at 3.11 Å and 4 Te (2 at 3.22 and 2 at 3.28 Å)", "La2": "2 Ga at 3.09 and 3.12 Å and 4 Te at 3.26 to 3.32 Å", "Ga": "6 La (2 at 3.09, 2 at 3.11 and 2 at 3.12 Å) [octahedron]", "Te1": "6 La (2 at 3.22, 2 at 3.27 and 2 at 3.28 Å) [TeLa₆ octahedron, angles 85 to 95°]", "Te2": "6 La (2 at 3.26, 2 at 3.28 and 2 at 3.32 Å) [TeLa₆ octahedron, angles 85 to 97°]"}, "lowest_mixture_of_other_formulas": [{"formula": "La6GaTe5", "space_group": "C2/m", "share_of_atoms": 0.737, "formation_energy_eV_per_atom": -1.68, "structure_is_from": "Alexandria"}, {"formula": "La3Ga2", "space_group": "C2/c", "share_of_atoms": 0.132, "formation_energy_eV_per_atom": -0.59, "structure_is_by_analogy": true}, {"formula": "La2Ga2Te", "space_group": "R-3m", "share_of_atoms": 0.132, "formation_energy_eV_per_atom": -1.283, "structure_is_by_analogy": true}], "energy_above_that_mixture_meV_per_atom": 33}, "structure": {"origin_choice": 2, "cell": {"a": 9.147, "b": 12.857, "c": 27.077}, "sites": [["La", "16e", 0.3572, 0.125, 0.125], ["La", "32h", 0.1166, 0.3672, 0.2114], ["Ga", "16g", 0.125, 0.125, 0.0413], ["Te", "16g", 0.125, 0.125, 0.3777], ["Te", "16g", 0.125, 0.125, 0.5443]], "relaxed_in": "r²SCAN+rVV10", "before_relaxation": {"source": "a calculated one from the Alexandria database", "space_group": "Fddd", "origin_choice": 2, "cell": {"a": 9.174, "b": 12.884, "c": 27.097}, "sites": [["La", "16e", 0.3601, 0.125, 0.125], ["La", "32h", 0.1178, 0.3684, 0.2108], ["Ga", "16g", 0.125, 0.125, 0.0413], ["Te", "16g", 0.125, 0.125, 0.3774], ["Te", "16g", 0.125, 0.125, 0.544]]}}, "notes_on_the_results": {"notes": ["Through its 4 Te, each La shares edges with 5 La, and corners with 10 La (La–Te–La 85 to 177°). That count leaves out Ga.", "The relaxed crystal is itself among the listed phases, one from Alexandria.", "No lower state came from starting with parallel or opposed spins."], "on_the_method": {"known_error": "On compounds with a large volume per atom in our tests, it missed measured formation enthalpies by 0.06 eV per atom and volumes by 1.7% on average. Its competing phases and elements may have used any of our builds. Put on one zero, their energies agreed within 0.13 meV per atom in nine of ten, but about one magnetic run in fifty ended in another state."}}, "run_times": {"relaxation_and_ground_state": ["The learned potential PET-MAD, first guess at the structure, which DFT may not use (24 atoms): 14 s on 4 vCPUs (AMD EPYC).", "r²SCAN+rVV10 single point, 8 runs (24 atoms): from 38 s (48 k-points, light settings) to 1.8 min (15 k-points, spin-polarised) on 4 vCPUs, summing to 10 min.", "r²SCAN+rVV10 single point (24 atoms, 48 k-points, spin-polarised, light settings): 26 s on 16 vCPUs (Intel Xeon 6975P-C).", "r²SCAN+rVV10 single point (48 atoms, 24 k-points, spin-polarised, light settings): 4 s on one H100 GPU.", "r²SCAN+rVV10 relaxation (24 atoms, 48 k-points, 4 steps): 2.2 min on 4 vCPUs (Intel Xeon Platinum 8124M).", "r²SCAN+rVV10 single point with band energies (24 atoms, 75 k-points, bands at 74 k-points): 4 s on one H100 GPU.", "r²SCAN+rVV10 single point with density of states (24 atoms, 32 k-points, 256-point k-mesh for the density of states): 2.5 min on 4 vCPUs (Intel Xeon Platinum 8488C).", "r²SCAN+rVV10+SOC single point with density of states (24 atoms, 32 k-points, 256-point k-mesh for the density of states): 78 s on 16 vCPUs (AMD EPYC).", "Together these used 88 vCPU-minutes and 8 s of an H100."]}}